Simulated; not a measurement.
{"formula": "FePdSbO6", "space_group": "P-31c", "property": "electric field gradients and quadrupole couplings", "method": {"name": "r²SCAN+U (U = 2.5 eV on Fe)", "program": "dft", "known_error": "In our tests on 74 crystals, none a known magnet or with a U, 83 quadrupole couplings lay typically 10% from the measured ones, but small ones can be far off, and in four salts with nearly degenerate d orbitals Fe's Mössbauer splittings were mostly 1.6 to 3 times too large."}, "notes": ["The gradients are for atoms at rest. Vzz is the tensor's principal value of largest size. A coupling is the size of eQVzz/h, for the isotope's tabulated quadrupole moment Q (Stone, IAEA, INDC(NDS)-0833, 2021).", "Spin–orbit coupling is left out, which can move the gradients at and beside Sb. In our tests it moved some heavy elements' by next to nothing, and Bi's in Bi₂Se₃ by over half.", "The gradients are those of the magnetic state, whose order, uneven filling of the orbitals or slight distortion can give a site a gradient or an asymmetry that the structure's symmetry forbids. Where it makes a site's atoms differ, the largest is given. An NQR line leaves out the hyperfine field of that order, which would split it.", "The remaining notes are on the crystal's structure and ground state.", "In our tests on oxides, the gap in r²SCAN with a U missed measured ones by 0.5 eV on average, and was about as often too wide as too narrow.", "r²SCAN+U can choose the wrong magnetic order, or give one to a crystal that really has none."], "structure": {"cell": {"a": 5.09, "c": 8.726}, "sites": [["Fe", "2b", 0, 0, 0], ["Pd", "2c", "1/3", "2/3", 0.25], ["Sb", "2d", "2/3", "1/3", 0.25], ["O", "12i", 0.001, 0.3402, 0.6275]], "relaxed_in": "r²SCAN+U (U = 2.5 eV on Fe)", "starting_structure": "a calculated one from the Alexandria database"}, "values": {"sites": {"Fe": {"Vzz_1e21_V_per_m2": -0.45, "asymmetry": 0.0}, "Pd": {"Vzz_1e21_V_per_m2": null}, "Sb": {"Vzz_1e21_V_per_m2": 5.36, "asymmetry": 0.0, "Vzz_axis": "along c", "isotope": "121Sb", "quadrupole_coupling_size_MHz": 70.3, "highest_NQR_line_MHz": 21.1}, "O": {"Vzz_1e21_V_per_m2": -13.9, "asymmetry": 0.33, "isotope": "17O", "quadrupole_coupling_size_MHz": 8.58, "highest_NQR_line_MHz": 2.52}}}, "ground_state": {"method": "r²SCAN+U", "program": "dft", "energy_above_hull_meV_per_atom": 60, "magnetic_order": "antiferromagnetic"}, "notes_on_the_results": {"notes": ["In 10²¹ V/m², Vzz comes out as −2.59 (asymmetry 0.00) at Pd. That isn't given as a value, since it's what is left of large parts that cancel, on which our codes have disagreed.", "By Löwdin's projections, Sb's p orbital along the axis of Vzz holds 0.57 electrons, and the two across it 0.59 each on average. These counts move charge from anions to cations, so they compare only between sites with like neighbours, and to about 0.03 electron. In our tests an imbalance of under 0.2 electron followed the gradient poorly."]}, "run_times": {"this_property": ["r²SCAN+U single point with electric field gradients (18 atoms, 320 k-points, spin-polarised): 27 s on 16 vCPUs (AMD EPYC).", "r²SCAN+U single point (18 atoms, 320 k-points, spin-polarised): 30 s on 16 vCPUs (AMD EPYC).", "Together these used 15 vCPU-minutes."]}}